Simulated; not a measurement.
{"formula": "SrCa2Ag", "space_group": "P4/mmm", "property": "plasma frequency and Fermi velocity", "method": {"name": "r²SCAN", "program": "The DFT code and BoltzTraP2 26.3.1", "known_error": "In our tests on 28 metals, its plasma frequencies missed the measured ones by 13% in the median and were mostly too high, most of all in the magnets Fe and FeSn, at 1.7 and 2.6 times the measured."}, "notes": ["BoltzTraP2 interpolated the bands from 147 irreducible k-points. The sums over the Fermi surface are at 300 K, without spin–orbit coupling. The plasma frequency is Drude's, unscreened. All electrons are taken to have one mean free path λ, which isn't calculated. Correlations that make electrons heavier are left out.", "These are the figures of the magnetic order that is given, and can change much with that order."], "values": {"plasma_frequency_eV": 3.02, "rms_fermi_velocity_1e5_m_per_s": 5.26, "resistivity_times_mean_free_path_1e-16_ohm_m2": 32.1, "lowest_plasma_frequency_eV": 1.89, "highest_plasma_frequency_eV": 3.45, "resistivity_times_mean_free_path_along_best_axis_1e-16_ohm_m2": 25.9, "resistivity_times_mean_free_path_along_worst_axis_1e-16_ohm_m2": 60.6}, "structure": {"cell": {"a": 3.816, "c": 9.957}, "sites": [["Sr", "1a", 0, 0, 0], ["Ca", "2h", 0.5, 0.5, 0.3238], ["Ag", "1b", 0, 0, 0.5]], "relaxed_in": "r²SCAN", "starting_structure": "a calculated one from the Alexandria database"}, "ground_state": {"method": "r²SCAN", "program": "dft", "energy_above_hull_meV_per_atom": null, "magnetic_order": "antiferromagnetic", "kind_of_order_is_decided_in_this_method": false}, "notes_on_the_results": {"notes": ["The plasma frequency is 3.45 eV in the ab plane and 1.89 along c, with a root mean square of 3.02. On their own k-mesh, these sums have 0.46 states per eV and atom at the Fermi level.", "The resistivity times λ is 25.9 × 10⁻¹⁶ Ω m² in the ab plane and 60.6 along c, with a harmonic mean of 32.1.", "The remaining notes are on the crystal's structure and ground state.", "The magnetic order is undecided, since the lowest states are too close to rank with confidence. The spin density's absolute value adds up to 1.20 μB per formula unit, and the moments within atomic spheres, without their signs, to 0.04. Before it's relaxed, this state lies 8.6 meV per atom below the one without spin. DFT often gives a metal weak moments that the real one lacks, so this one's may not be real.", "The energy above the hull has no value, since the competing phases weren't searched for spins that no one atom holds, which could lower them too. Another structure of this formula, one from Alexandria in space group Cmcm, lies 38 meV per atom below the crystal's state without spin."]}, "run_times": {"this_property": ["r²SCAN single point with band energies, 3 runs (4 atoms, 1,440 k-points, spin-polarised): from 4.4 min (bands at 320 k-points) to 6.7 min (bands at 147 k-points) on 4 vCPUs (Intel Xeon), summing to 16 min.", "BoltzTraP2, band interpolation and Boltzmann transport, 2 runs (4 atoms, 10 bands): 13 s (60 irreducible k-points) and 15 s (147 irreducible k-points) on 4 vCPUs (AMD EPYC).", "Together these used 67 vCPU-minutes."]}}